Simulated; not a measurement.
{"formula": "NaAgZnF4", "space_group": "Imma", "property": "point defect", "of": {"defect": "Na on Zn's site"}, "method": {"name": "r²SCAN supercell at one k-point, searched from several starting structures in PBEsol, corrected for its size, and set against HSE06's band edges", "program": "VASP 6.6.1, with our DFT code for the band edges and the permittivity, and pydefect 0.10.1 for the correction"}, "notes": ["Charges from +1 to −1 were calculated, in a supercell of 84 atoms whose images lie 11.3 Å apart. There, at one mean-value k-point, away from Γ, VASP relaxed eight defect structures with PBEsol, and then, with r²SCAN, the best at each charge that the defect held. A relaxation stops, often at its first step in the second functional, once it is predicted to gain under 4 meV more in the first or 8 meV in the second, and that gain is counted. One that runs out of steps may have up to 50 meV left. The size correction (after Kumagai and Oba) uses a static permittivity of 5.4 to 6.9 by axis.", "Only the nearest neighbours are listed, so longer bonds may be left out.", "The remaining notes are on the crystal's structure and ground state.", "r²SCAN puts Cu's and Ag's filled d levels too high, so such a compound's gap is typically 1 to 2 eV too narrow, and can close."], "caution": "Some of these results are doubtful; see the notes after them.", "structure": {"cell": {"a": 6.292, "b": 6.698, "c": 9.392}, "sites": [["Na", "4a", 0, 0, 0], ["Ag", "4e", 0, 0.25, 0.6296], ["Zn", "4c", 0.25, 0.25, 0.25], ["F", "8h", 0, 0.0468, 0.244], ["F", "8i", 0.2338, 0.25, 0.0404]], "relaxed_in": "r²SCAN", "starting_structure": "a calculated one from the Alexandria database"}, "values": {"stable_charges": null, "transition_levels": null, "formation_energy_with_fermi_level_at_valence_band_top_eV": null, "formation_energy_with_fermi_level_in_mid_gap_eV": null}, "ground_state": {"method": "r²SCAN", "program": "our DFT code", "energy_above_hull_meV_per_atom": 48, "magnetic_order": "none"}, "notes_on_the_results": {"notes": ["The band edges are HSE06's, by our DFT code, 3.8 eV apart. Aligned by the mean electrostatic potential, HSE06's valence-band top lies 1.05 eV below r²SCAN's, and its conduction-band bottom 0.55 eV above r²SCAN's, whose gap is 2.18 eV with the supercell's settings. Unless it is said below, a deep level stays put while those edges move, so its depth changes by that edge's shift.", "The defect's levels aren't settled, since at a charge of +1 a run didn't finish or didn't settle.", "The study goes on without counting those runs of the defect, so none of the numbers below is settled. As the Fermi level rises through the gap, the defect's charge goes from 0 to −1. (0/−1) lies 1.97 eV above the valence-band top and 1.81 eV below the conduction-band bottom: its hole traps itself on a single Ag (one with 4 F neighbours). That comes from the closed shell's own orbital, counted from the band edge, which avoids the self-interaction that spreads such a carrier. This level moves with that edge, so HSE06's shift is no part of its depth. A missing state could only deepen the acceptor level.", "At a charge of −1, it has 6 F at 2.22 to 2.28 Å, where Zn had 6 F at 1.97 to 2.08 Å. At a charge of 0 the defect has the trapped hole. 79% of its orbital is on one Ag, with 13% on one F nearby. The Ag's 4 bonds to F, of 2.23 to 2.34 Å, shorten by between 0.07 and 0.21 Å.", "Formation energy, not settled: −0.36 eV with the Fermi level in mid-gap (−0.36 eV at the valence-band top and −2.17 eV at the conduction-band bottom), under the conditions of growth that favour the defect most, with chemical potentials, counted from the elements at 0 K, of −4.21 eV for Na and −4.45 eV for Zn, in equilibrium with solid AgF from our own calculations, solid NaZnF₃ from the Materials Project, solid Ag₃F₄ (structure by analogy) and solid Na₂ZnF₄ (structure by analogy). Under the conditions that favour it least, it costs 0.45 eV more. Where the energy is below zero, the defect would form until it had moved the Fermi level. These energies put the crystal 48 meV per atom above its competing phases of other formulas, so it is taken as level with them, which narrows the chemical potentials' range or fixes them.", "At a charge of 0 the defect can capture an electron from the conduction-band bottom, which frees 1.81 eV. Its luminescence isn't settled, since its levels aren't, so these numbers are only for information. The atoms then move, by 3.1 amu^½ Å in mass-weighted distance, and give 1.20 eV to phonons, so the emission peaks at 0.61 eV. Of that relaxation, 0.45 eV is the correction for the cell's size, mostly for the ions' polarisation beyond it. The motion and its forces are only those within the cell. By the forces that set off that motion, the phonons' mean energy is 52 meV, and so the Huang–Rhys factor is 23. That makes the band 0.59 eV wide at half its height in the cold, and 0.67 eV at 300 K. The two states' parabolas cross 0.08 eV up, which is the classical barrier to capture without light. Any error in HSE06's gap passes into these energies.", "At a charge of +1 at least one starting structure didn't settle, or rearranged the whole cell, and is left out."], "on_the_method": {"known_error": "This sort of defect wasn't checked systematically, but donors' levels deeper than 0.1 eV were 0.4 eV from measured ones on average, and anion vacancies' 0.6 eV; formation energies were 0.5 eV off for Schottky and Frenkel pairs, nearly all in halides, and a like calculation of neutral oxygen vacancies was 0.8 eV off."}}, "run_times": {"this_property": ["Our DFT code, r²SCAN single point (14 atoms, 48 k-points): 10 s on 4 vCPUs (Intel Xeon).", "Our DFT code, HSE06 single point with band energies (14 atoms, 48 k-points, bands at 1 k-point): 52 s on 16 vCPUs (Intel Xeon).", "Our DFT code, r²SCAN single point with band energies (14 atoms, 5×5×5 k-mesh, bands at 4 k-points): 16 s on 4 vCPUs (Intel Xeon).", "Our DFT code, r²SCAN DFPT Γ-point phonons, permittivity and Born charges with their ground state (14 atoms, 72 k-points, further k-points of its own for the field's response): 79 s on 16 vCPUs (Intel Xeon).", "pydefect, finite-size charge corrections, 15 runs: 1 to 3 s each on 4 vCPUs (AMD EPYC), summing to 30 s.", "Its runs, timed or not, include those on the perfect crystal, and any on an element, but not those behind its hull of competing phases."]}}